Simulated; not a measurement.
{"formula": "LaFeC2", "space_group": "Cc", "property": "electric field gradients and quadrupole couplings", "method": {"name": "r²SCAN", "program": "dft", "known_error": "In our tests on 74 crystals, none a known magnet or with a U, 83 quadrupole couplings lay typically 10% from the measured ones, but small ones can be far off, and in four salts with nearly degenerate d orbitals Fe's Mössbauer splittings were mostly 1.6 to 3 times too large."}, "notes": ["The gradients are for atoms at rest. Vzz is the tensor's principal value of largest size. A coupling is the size of eQVzz/h, for the isotope's tabulated quadrupole moment Q (Stone, IAEA, INDC(NDS)-0833, 2021). A site's number counts its element's sites in the structure's order.", "The gradients are those of the magnetic state, whose order, uneven filling of the orbitals or slight distortion can give a site a gradient or an asymmetry that the structure's symmetry forbids. Where it makes a site's atoms differ, the largest is given. An NQR line leaves out the hyperfine field of that order, which would split it.", "The remaining notes are on the crystal's structure and ground state.", "r²SCAN puts the magnetic metals Cr, Fe and Co too low in energy beside many of their compounds, so one that has been made can seem unstable, most of all where that element is among its competing phases.", "r²SCAN can give a metal moments that are too large, or that the real one lacks, and can choose the wrong order."], "caution": "Some of these results are doubtful; see the notes after them.", "values": {"sites": {"La": {"Vzz_1e21_V_per_m2": 3.85, "asymmetry": 0.83, "Vzz_axis": "at 61° to its shortest bond (to C)", "isotope": "139La", "quadrupole_coupling_size_MHz": 19.2, "highest_NQR_line_MHz": 3.81}, "Fe": {"Vzz_1e21_V_per_m2": 8.7, "asymmetry": 0.74}, "C1": {"Vzz_1e21_V_per_m2": 2.24, "asymmetry": 0.97}, "C2": {"Vzz_1e21_V_per_m2": 2.71, "asymmetry": 0.83}}}, "structure": {"cell": {"a": 5.508, "b": 5.514, "c": 7.532, "beta": 102.38}, "sites": [["La", "4a", 0, 0.0785, 0], ["Fe", "4a", 0.0445, 0.4372, 0.7048], ["C", "4a", 0.3261, 0.184, 0.7823], ["C", "4a", 0.473, 0.0748, 0.9354]], "relaxed_in": "r²SCAN", "starting_structure": "a calculated one from the Open Quantum Materials Database"}, "ground_state": {"method": "r²SCAN", "program": "dft", "energy_above_hull_meV_per_atom": 41, "magnetic_order": "antiferromagnetic"}, "notes_on_the_results": {"notes": ["At Fe, C1 and C2, a coarser mesh of k-points may change the gradient by up to a quarter, or by 0.04 × 10²¹ V/m² where it is small.", "Where the asymmetry is near 1, Vzz's sign and axis say little.", "The remaining notes are on the crystal's structure and ground state.", "Another structure of this formula, one built by analogy in space group Amm2, lies 12 meV per atom below the crystal."]}, "run_times": {"this_property": ["r²SCAN single point with electric field gradients, 2 runs (8 atoms, spin-polarised): 3.6 min (1,792 k-points) and 7.0 min (3,528 k-points) on 16 vCPUs (AMD EPYC)."]}}